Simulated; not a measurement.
{"material": "BaPdSi3", "space_group": "I4mm (107)", "method": "Plane-wave PAW DFT in our DFT code, on a perfect, fully ordered crystal, which may really be disordered, or stable only at another pressure or temperature. The main method, r²SCAN, relaxed it at 0 K within its space group, and searched its primitive cell for a lower electronic or magnetic state. Its Fermi surface is in r²SCAN, PBEsol, LAK (the meta-GGA of Lebeda, Aschebrock and Kümmel), HSE06 and r²SCAN with spin–orbit coupling, all from that structure and any moments, with no further search. Spin–orbit coupling is left out unless it's named. The interpolated bands were cut into sheets at a row of energies, for a thermal mean at 295 K, and Chambers's formula was summed over the electrons' semiclassical orbits on them, without magnetic breakdown. Except in any section on phonons, the scattering isn't calculated. Every state is assumed to have either the same mean free path λ or the same relaxation time, whose size then cancels from the weak-field Hall coefficient.", "definitions": "The Hall tensor R is that of E = (R B) × J, and is negative for electrons. Its mean is a third of its trace. The Hall density is 1/|eR|, from that mean, and counts the carriers only for a single round pocket. ρλ is the resistivity times an equal path, and its mean is that of the mean conductivity. The Hall mobility is the size of the mean R over the mean resistivity, so in an anisotropic metal it mixes directions. It's left out where the anisotropy is extreme, or puts it above the mobility for every choice of axes. The ballistic conductance is per area of the named plane. x lies along a, y in the plane of a and b, and z at right angles to both.", "tests": "Our tests, as shares of a Hall tensor's largest component (or of 0.5e-10 m³/C, if that is more), for assumed scattering: in the main method, finer meshes and sheets moved about 4,000 metals' tensors at 0 K by a median 0.3%, about one in 100 by over 10%, and the worst by 56%. Our own sum over the triangles stands in for the orbits where the usual sheets failed, where ρλ differs over tenfold between directions, or where the tensors at 0 and 295 K lie very far apart. In PBEsol, VASP with BoltzTraP2 repeated 131 cells of up to 8 atoms within a median 2.5% for equal paths and 5% for equal times, though a tenth were over about 20% off, and the worst 73%. The finer settings moved the mean transverse magnetoresistance at 100 T nm by a median 0.3% of itself and up to 20%, where it's over 0.001%. HSE06's k-mesh is twice as coarse as the others', and neither it nor the phonons' meshes were tested.", "lab_check": "Our Hall coefficients missed their lab check, which was fixed beforehand for equal paths. In 15 nonmagnetic compounds at room temperature, two of them silicides and none an aluminide, the main method's differed from the measured ones by a median 59%, with one sign wrong, and 5 of 14 elements' signs were wrong too. For equal times the compounds' differed by 57%, with no sign wrong. With the phonons' own scattering they differed by 39%, with no sign wrong, in the 14 that gave a value. Most of the measurements are of films or were read off figures, and three doubtful ones were left out. Other studies of three of our worst misses, which we looked for only afterwards, differ from those used by up to tenfold and lie nearer to ours, so these figures may overstate our errors up to twofold.", "series": ["Crystals in I4mm with 1 Ba, 1 Pd and 1+2 X in the primitive cell: Hall coefficients"], "doubts": ["Some of these results are doubtful; see the notes after them."], "with_the_phonons'_scattering": "Its phonons weren't calculated, so its stability is unchecked too.", "Hall_coefficient_at_295_K_for_assumed_scattering_1e-10_m3_C": {"r²SCAN": {"equal_mean_free_paths": {"field along a": 0.223, "field along c": 0.801, "mean": 0.415}, "equal_relaxation_times": {"field along a": 2.06, "field along c": 2.89, "mean": 2.34}}, "PBEsol": {"equal_mean_free_paths": {"field along a": 0.248, "field along c": 1.17, "mean": 0.556}, "equal_relaxation_times": {"field along a": 2.12, "field along c": 3.09, "mean": 2.44}}, "LAK": {"equal_mean_free_paths": {"field along a": 0.023, "field along c": 0.25, "mean": 0.099}, "equal_relaxation_times": {"field along a": 1.85, "field along c": 2.56, "mean": 2.08}}, "HSE06": {"equal_mean_free_paths": {"field along a": 0.074, "field along c": 1.0, "mean": 0.384}, "equal_relaxation_times": {"field along a": 2.01, "field along c": 2.92, "mean": 2.31}}, "r²SCAN with spin–orbit coupling": {"equal_mean_free_paths": {"field along a": 0.217, "field along c": 0.843, "mean": 0.425}, "equal_relaxation_times": {"field along a": 2.12, "field along c": 2.89, "mean": 2.37}}}, "its_mean_for_equal_paths": {"sign": "All 5 methods with a value have it positive, though they share that assumption.", "range_across_methods_1e-10_m3_C": 0.457, "as_percent_of_their_mean_size": 120.0}, "from_that_mean": {"r²SCAN": {"sign": "as of holes", "Hall_density_1e22_per_cm3": 15.0, "Hall_density_per_atom": 3.0, "Hall_mobility_for_each_nm_of_path_cm2_V_s": 0.27}, "PBEsol": {"sign": "as of holes", "Hall_density_1e22_per_cm3": 11.2, "Hall_density_per_atom": 2.24, "Hall_mobility_for_each_nm_of_path_cm2_V_s": 0.362}, "LAK": {"sign": "as of holes", "Hall_density_1e22_per_cm3": 63.0, "Hall_density_per_atom": 12.6, "Hall_mobility_for_each_nm_of_path_cm2_V_s": 0.0643}, "HSE06": {"sign": "as of holes", "Hall_density_1e22_per_cm3": 16.3, "Hall_density_per_atom": 3.25, "Hall_mobility_for_each_nm_of_path_cm2_V_s": 0.249}, "r²SCAN with spin–orbit coupling": {"sign": "as of holes", "Hall_density_1e22_per_cm3": 14.7, "Hall_density_per_atom": 2.93, "Hall_mobility_for_each_nm_of_path_cm2_V_s": 0.274}}, "by_band_in_r²SCAN_for_equal_paths": {"about": "The bands near the Fermi level, upwards in energy, but for those with next to no part. Two that a screw axis sticks together on a face of the zone count as one.", "bands": [{"percent_of_the_conductivity": 10.9, "part_of_the_mean_Hall_coefficient_1e-10_m3_C": 1.34}, {"percent_of_the_conductivity": 32.8, "part_of_the_mean_Hall_coefficient_1e-10_m3_C": 2.01}, {"percent_of_the_conductivity": 56.2, "part_of_the_mean_Hall_coefficient_1e-10_m3_C": -2.94}]}, "magnetoresistance": {"about": "The rise of the resistivity in a field, in % and to no finer than 0.001, for equal paths. It depends only on the field times the path. A mean is over fields and currents along x, y and z. These values have no lab check.", "transverse_mean": {"r²SCAN": {"100 T nm": 1.2, "1000 T nm": 36.0}, "PBEsol": {"100 T nm": 1.3, "1000 T nm": 37.0}, "LAK": {"100 T nm": 1.2, "1000 T nm": 35.0}, "HSE06": {"100 T nm": 1.2, "1000 T nm": 36.0}, "r²SCAN with spin–orbit coupling": {"100 T nm": 1.2, "1000 T nm": 35.0}}, "longitudinal_mean": {"r²SCAN": {"100 T nm": 0.63, "1000 T nm": 15.0}, "PBEsol": {"100 T nm": 0.67, "1000 T nm": 15.0}, "LAK": {"100 T nm": 0.61, "1000 T nm": 14.0}, "HSE06": {"100 T nm": 0.64, "1000 T nm": 15.0}, "r²SCAN with spin–orbit coupling": {"100 T nm": 0.61, "1000 T nm": 14.0}}, "in_r²SCAN_at_100_T_nm": {"field along x": {"current along x": 0.64, "current along y": 1.0, "current along z": 0.82}, "field along y": {"current along x": 1.0, "current along y": 0.64, "current along z": 0.82}, "field along z": {"current along x": 1.8, "current along y": 1.8, "current along z": 0.6}}}, "Fermi_surface": {"r²SCAN": {"rho_lambda_1e-16_ohm_m2": {"along a": 13.0, "along c": 24.5, "mean": 15.4}, "mean_speed_1e5_m_s": 7.9, "ballistic_conductance_1e15_S_m2": {"(001)": 0.342, "(100)": 0.535, "(110)": 0.542, "(101)": 0.517, "(111)": 0.531}}, "PBEsol": {"rho_lambda_1e-16_ohm_m2": {"along a": 12.9, "along c": 24.5, "mean": 15.4}, "mean_speed_1e5_m_s": 7.54, "ballistic_conductance_1e15_S_m2": {"(001)": 0.343, "(100)": 0.536, "(110)": 0.546, "(101)": 0.518, "(111)": 0.534}}, "LAK": {"rho_lambda_1e-16_ohm_m2": {"along a": 13.0, "along c": 24.7, "mean": 15.4}, "mean_speed_1e5_m_s": 7.92, "ballistic_conductance_1e15_S_m2": {"(001)": 0.339, "(100)": 0.536, "(110)": 0.544, "(101)": 0.517, "(111)": 0.532}}, "HSE06": {"rho_lambda_1e-16_ohm_m2": {"along a": 12.9, "along c": 25.0, "mean": 15.4}, "mean_speed_1e5_m_s": 8.78, "ballistic_conductance_1e15_S_m2": {"(001)": 0.339, "(100)": 0.537, "(110)": 0.544, "(101)": 0.517, "(111)": 0.533}}, "r²SCAN with spin–orbit coupling": {"rho_lambda_1e-16_ohm_m2": {"along a": 13.1, "along c": 24.6, "mean": 15.5}, "mean_speed_1e5_m_s": 7.84, "ballistic_conductance_1e15_S_m2": {"(001)": 0.341, "(100)": 0.533, "(110)": 0.537, "(101)": 0.514, "(111)": 0.526}}}, "at_0_K": {"Hall_coefficient_1e-10_m3_C": {"r²SCAN": {"equal_mean_free_paths": {"field along a": 0.161, "field along c": 1.68, "mean": 0.668}, "equal_relaxation_times": {"field along a": 2.04, "field along c": 3.57, "mean": 2.55}}}, "largest_change_of_a_component_with_finer_meshes_and_sheets_in_r²SCAN": {"equal_mean_free_paths": {"1e-10_m3_C": 0.003, "percent_of_the_largest_component": 0.2}, "equal_relaxation_times": {"1e-10_m3_C": 0.003, "percent_of_the_largest_component": 0.1}}}, "copper_calculated_likewise": {"Hall_coefficient_at_295_K_1e-10_m3_C": {"with_the_phonons'_scattering": {"r²SCAN": -0.399, "PBEsol": -0.389, "RPBE": -0.477}, "equal_mean_free_paths": {"r²SCAN": -0.357, "PBEsol": -0.358, "LAK": -0.35, "HSE06": -0.375}, "equal_relaxation_times": {"r²SCAN": -0.452, "PBEsol": -0.453, "LAK": -0.444, "HSE06": -0.472}}, "transverse_magnetoresistance_at_100_T_nm_percent": {"r²SCAN": 0.027, "PBEsol": 0.027, "LAK": 0.027, "HSE06": 0.028}}, "structure_in_r²SCAN": {"conventional_cell": {"lengths_A": [4.4098, 4.4098, 10.2571], "angles_deg": [90.0, 90.0, 90.0]}, "primitive_vectors_A": [[-2.2049, 2.2049, 5.1285], [2.2049, -2.2049, 5.1285], [2.2049, 2.2049, -5.1285]], "fractional_sites": [["Ba", 0.0, 0.0, 0.0], ["Pd", 0.3532, 0.3532, 0.0], ["Si", 0.6139, 0.6139, 0.0], ["Si", 0.7457, 0.2457, 0.5], ["Si", 0.2457, 0.7457, 0.5]]}, "notes_on_the_results": {"doubts": ["In r²SCAN its bands' parts of the mean Hall coefficient for equal paths nearly cancel, so unequal scattering could change even its sign."]}, "run_times": ["r²SCAN relaxation of the crystal, with a search for lower electronic states, in our DFT code (5 atoms): 230 s on 32 vCPUs (AMD EPYC).", "r²SCAN Fermi sheets at 295 K, with their orbits in a magnetic field, in our DFT code (5 atoms): 133 s on 16 vCPUs (AMD EPYC).", "r²SCAN Fermi sheets at 0 K, with their orbits in a magnetic field, in our DFT code, 2 runs (5 atoms): 26 to 86 s each on 16 vCPUs (AMD EPYC, Intel Xeon).", "PBEsol Fermi sheets at 295 K, with their orbits in a magnetic field, in our DFT code (5 atoms): 107 s on 16 vCPUs (Intel Xeon).", "LAK Fermi sheets at 295 K, with their orbits in a magnetic field, in our DFT code (5 atoms): 313 s on 16 vCPUs (Intel Xeon).", "HSE06 Fermi sheets at 295 K, with their orbits in a magnetic field, in our DFT code (5 atoms): 153 s on 16 vCPUs (AMD EPYC).", "r²SCAN with spin–orbit coupling Fermi sheets at 295 K, with their orbits in a magnetic field, in our DFT code (5 atoms): 375 s on 16 vCPUs (Intel Xeon)."]}